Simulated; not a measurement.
{"formula": "ZnSnO3", "space_group": "R-3", "property": "point defect", "of": {"defect": "Sb on Sn's site"}, "method": {"name": "DD-RSH-CAM supercell at one k-point, with the atoms held where r²SCAN left them after a search in PBEsol, and corrected for its size", "program": "VASP 6.6.1, with our DFT code for the band gap and the permittivities, and pydefect 0.10.1 for the correction", "known_error": "Seventeen donors' levels were 0.19 eV from measured ones on average, but the six deeper than 0.1 eV were 0.4 off and the worst 1.7."}, "notes": ["Charges from +1 to −1 were calculated, in a supercell of 80 atoms whose images lie 10.6 Å apart. There, at one mean-value k-point, away from Γ, VASP relaxed eleven defect structures with PBEsol, and then, with r²SCAN, the best at each charge that the defect held. A relaxation stops, often at its first step in the second functional, once it is predicted to gain under 4 meV more in the first or 8 meV in the second, and that gain is counted. One that runs out of steps may have up to 50 meV left. The size correction (after Kumagai and Oba) uses a static permittivity of 11.8 to 17.7 by axis.", "VASP then ran DD-RSH-CAM on three of the defect's structures and on the perfect cell, with the atoms held. Those are the states that were stable in r²SCAN or might become so, and the hybrid hasn't tested any other charge. The valence-band top is the perfect cell's highest level, moved by r²SCAN's step from its k-point to the true top, and the gap of 4.6 eV is DD-RSH-CAM's by our DFT code. These values leave out spin–orbit coupling, which hardly changes the ground state's gap. DD-RSH-CAM's share of exact exchange falls from 100% at short range to 24% at long range, which is the inverse of the crystal's electronic permittivity, and is half way between at 0.3 Å.", "Only the nearest neighbours are listed, so longer bonds may be left out.", "The remaining notes are on the crystal's structure and ground state.", "A real form can lie above another if it is made at high pressure or temperature. DFT can also misrank two forms, as r²SCAN puts rutile above anatase, and hcp Co above bcc.", "The gap of an oxide of Zn, Cd, In or tetravalent Sn in r²SCAN is often half the real one."], "caution": "Some of these results are doubtful; see the notes after them.", "values": {"host_band_gap_eV": 4.64, "stable_charges": [1, 0], "transition_levels": [{"charges": "+1/0", "above_valence_band_eV": 4.62, "below_conduction_band_eV": 0.02, "kind": "shallow donor"}]}, "structure": {"cell": {"a": 5.3, "c": 14.058}, "sites": [["Zn", "6c", 0, 0, 0.1351], ["Sn", "6c", 0, 0, 0.3503], ["O", "18f", 0.0074, 0.3061, 0.2519]], "relaxed_in": "r²SCAN", "starting_structure": "a calculated one from the Materials Project"}, "ground_state": {"method": "r²SCAN", "program": "our DFT code", "energy_above_hull_meV_per_atom": 55, "magnetic_order": "none"}, "notes_on_the_results": {"notes": ["As the Fermi level rises through the gap, the defect's charge goes from +1 to 0. (+1/0) is shallow: no deeper state of its electron was found, and a hydrogen-like model with a calculated band mass of 0.23 free-electron masses binds it by roughly 0.017 eV. No negative state was found to be stable in the gap.", "Counting from the valence-band top, the study from r²SCAN's energies, in HSE06's gap of 3.4 eV, has (+1/0) shallow, about 0.017 eV from the conduction-band bottom by a hydrogen-like model.", "At a charge of +1, it has 6 O at 1.97 to 2.03 Å, where Sn had 6 O at 2.04 to 2.12 Å.", "In DD-RSH-CAM some of the charge is in a band at a charge of 0, so that state is left out.", "These further numbers aren't settled. A state at a charge of 0 isn't counted, since some of the charge is in a band. If it is counted, then by DD-RSH-CAM's own states, at +1, 0 and −1, (+1/0) lies 0.64 eV inside the conduction band. The energy of so spread an electron depends on the cell. At its one k-point, the perfect crystal's lowest empty level lies 1.13 eV above the conduction-band bottom, and the electron gains up to 0.43 eV by exchange with itself.", "A shallow level's depth isn't the hybrid's own, since the model takes its mass and permittivity from the study in r²SCAN. In our tests on nine oxides of Zn, Cd or main-group metals, DD-RSH-CAM's gap was always wider than the measured one, by 0.7 eV on average. So this gap may be too wide, and levels may lie nearer one edge or both than is given.", "The remaining notes are on the crystal's structure and ground state.", "Another structure of this formula, one from the Materials Project in space group R3c, lies 23 meV per atom below the crystal."]}, "run_times": {"this_property": ["Our DFT code, r²SCAN DFPT permittivity and Born charges with their ground state (10 atoms, 5×5×5 k-mesh, further k-points of its own for the field's response): 15 s on 16 vCPUs (AMD EPYC).", "Our DFT code, RPA@r²SCAN dielectric matrix at one q-point with its ground state (10 atoms, 4 k-points, 1,023 empty bands, 150 eV screening cutoff): 9 s on 16 vCPUs (AMD EPYC).", "Our DFT code, DD-RSH-CAM single point (10 atoms, 98 k-points): 36 s on 16 vCPUs (AMD EPYC).", "Our DFT code, DD-RSH-CAM's screened stand-in single point with band energies (10 atoms, 98 k-points, bands at 1 k-point): 33 s on 16 vCPUs (AMD EPYC).", "Our DFT code, r²SCAN single point (10 atoms, 98 k-points): 5 s on 4 vCPUs (AMD EPYC).", "Our DFT code, HSE06 single point with band energies (10 atoms, 98 k-points, bands at 1 k-point): 27 s on 16 vCPUs (AMD EPYC).", "Our DFT code, r²SCAN single point with band energies (10 atoms, 196 k-points, bands at 4 k-points): 8 s on 4 vCPUs (AMD EPYC).", "Our DFT code, r²SCAN DFPT Γ-point phonons, permittivity and Born charges with their ground state (10 atoms, 5×5×5 k-mesh, further k-points of its own for the field's response): 19 s on 16 vCPUs (AMD EPYC).", "pydefect, finite-size charge corrections, 15 runs: 2 to 4 s each on 4 vCPUs, summing to 35 s.", "Its runs, timed or not, include those on the perfect crystal, and the semilocal search for the defect's structures."]}}